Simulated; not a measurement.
{"formula": "MgCo2O4", "space_group": "Fd-3m", "property": "band gap", "method": {"name": "HSE06, without phonons or spin–orbit coupling, but for the values that name the coupling", "program": "dft", "known_error": "In our tests on eight compounds of Cr, Fe, Co or Ni without moments, HSE06's gap was always wider than the measured one, by 0.5 to 2.3 eV, about as much as it lay above plain r²SCAN's."}, "notes": ["If this gap lies between the filled and the empty d levels of Co, HSE06 may overstate it, since in pyrite it sets such levels over 1 eV farther apart than GW does (Zhang and Jiang, 2021, Front. Chem. 9, 747972).", "HSE06's band edges were sought on its k-mesh, at points where the ground state's bands lie at or near their edges, and where its own levels pointed to a narrower gap. So a place that symmetry doesn't fix is usually taken from those bands, and is only rough.", "Coordinates of k are in the reciprocal axes of the conventional cell."], "structure": {"origin_choice": 2, "cell": {"a": 8.089}, "sites": [["Mg", "8a", 0.125, 0.125, 0.125], ["Co", "16d", 0.5, 0.5, 0.5], ["O", "32e", 0.2637, 0.2637, 0.2637]], "relaxed_in": "r²SCAN+U (U = 2.3 eV on Co)", "starting_structure": "a calculated one from the Materials Project"}, "values": {"band_gap_eV": 4.15, "gap_type": "indirect, but nearly direct", "valence_top_at": "near k = (1, 0.14, 0.14)", "conduction_bottom_at": "X", "least_direct_gap_eV": 4.16, "least_direct_gap_at": "X", "band_gap_with_spin_orbit_eV": 4.15}, "ground_state": {"method": "r²SCAN+U", "program": "dft", "energy_above_hull_meV_per_atom": 0, "band_gap_eV": 2.83, "magnetic_order": "none"}, "notes_on_the_results": {"notes": ["At their nearest, the two edges' k-points lie 0.16 Å⁻¹ apart.", "Spin–orbit coupling doesn't change the gap in r²SCAN on this structure, and so is taken not to change HSE06's."]}, "run_times": {"this_property": ["HSE06 single point with band energies (14 atoms, 4×4×4 k-mesh, bands at 2 k-points): 23 s on 16 vCPUs (Intel Xeon).", "r²SCAN single point, 2 runs (14 atoms): 4 s (4×4×4 k-mesh) and 6 s (7×7×7 k-mesh) on 4 vCPUs (Intel Xeon).", "r²SCAN single point with band energies, 3 runs (14 atoms, 4×4×4 k-mesh): from 6 s (bands at 17 k-points) to 12 s (bands at 34 k-points) on 4 vCPUs, summing to 25 s.", "r²SCAN+SOC single point with band energies (14 atoms, 4×4×4 k-mesh, with a search for the band edges): 46 s on 16 vCPUs (AMD EPYC).", "Together these used 21 vCPU-minutes.", "Of these, the runs added for a hybrid functional used 6.1 vCPU-minutes.", "Of these, the runs added for a study of the band edges with spin–orbit coupling used 15 vCPU-minutes."]}}